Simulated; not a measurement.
{"formula": "MgO", "space_group": "Fm-3m", "property": "a dopant's or impurity's charge states, levels and formation energy", "of": {"defect": "H on O's site"}, "series": ["Guests on O's site in MgO (Fm-3m)", "H on O's site in different crystals"], "results": {"r²SCAN": {"method": {"name": "r²SCAN supercell at one k-point, searched from several starting structures in PBEsol, corrected for its size, and set against HSE06's band edges, with the energies of the states that are stable or nearly so from a larger supercell of 160 atoms", "program": "VASP 6.6.1 for the supercells and the alignment of the band edges, and our DFT code for the host's permittivities, gap in HSE06 and competing phases, with our own scripts for the search, the relaxations and the size correction", "known_error": "As it's run here, 16 levels of single donors were 0.12 eV from measured ones on average, or 39% of their mean depth. It gave no value for 4 more, which may be the harder ones. The tests of the method as it's run here weren't blind: the calculation, and our rules for which values count, were refined after results on those cases had been seen, though nothing was fitted to them. With earlier builds and no larger supercell, a blind test missed our pass mark on 20 donors, whose depths were 0.15 eV from measured ones on average (75% of the mean depth). Formation energies were checked only for 8 interstitial 3d metals in Si, and were 0.43 eV (16%) from measured ones on average, and mostly too low.", "formation_energies": "They are VASP's, all lowered by 0.16 eV, which is our DFT code's difference from it on single points at a charge of +1, each with its own elements. That is because VASP's PAW files here are lighter."}, "values": {"host_band_gap_in_HSE06_eV": 6.54, "stable_charges": [1, 0], "further_charges_may_be_stable": true, "transition_levels": [{"charges": "+1/0", "above_valence_band_eV": null, "below_conduction_band_eV": null}], "formation_energy_with_fermi_level_at_valence_band_top_eV": {"+1": -3.48, "0": null, "-1": 9.82}, "formation_energy_with_fermi_level_in_mid_gap_eV": -0.21, "growth_for_these_energies": {"favours_the_defect": "most", "chemical_potentials_from_elements_at_0_K_eV": {"H": -0.71, "O": -5.95}, "in_equilibrium_with": ["H₂ gas at 1000 K and 1 bar", "elemental Mg"]}}, "bader_charges": {"method": "Bader's partition of r²SCAN's density in our DFT code, on VASP's structures and spins, in units of e. They are usually much smaller than formal charges.", "by_the_cell's_charge": {"+1": {"guest": -0.88, "atom_that_it_replaces": -1.74, "nearest_neighbours": [{"element": "Mg", "count": 6, "mean_charge": 1.74, "in_the_perfect_crystal": 1.74}]}}}, "second_code": {"method": "Our DFT code repeated the stable states in r²SCAN as single points on VASP's structures and spins, with its own PAW files and its own energies of the elements. It then searched each for a lower electronic state, with the spin free and the atoms held. The structures, the band edges, any change in a larger supercell and any hydrogen-like estimate are taken from the first calculation, so those aren't checked.", "formation_energy_from_the_elements_in_mid_gap": {"VASP_eV": 5.19, "dft_eV": 5.03, "difference_as_percent": -3.0}, "search_by_charge": {"+1": "It found no state more than 0.05 eV lower."}}}, "HSE06": {"method": {"name": "HSE06 supercell at one k-point, with the atoms relaxed from where r²SCAN left them after a search in PBEsol, and corrected for its size, with r²SCAN's changes of energy in a larger supercell of 160 atoms", "program": "Our DFT code, after the semilocal runs in VASP 6.6.1, with our own scripts for the search, the relaxations and the size correction", "known_error": "As it's run here, 19 levels of single donors were 0.10 eV from measured ones on average, or 32% of their mean depth. It gave no value for 1 more, which may be the harder ones. The tests of the method as it's run here weren't blind: the calculation, and our rules for which values count, were refined after results on those cases had been seen, though nothing was fitted to them. With an earlier build of VASP, no larger supercell and the atoms held, a blind test missed our pass mark on 20 donors, whose depths were 0.13 eV from measured ones on average (59% of the mean depth)."}, "values": {"host_band_gap_eV": 6.54, "stable_charges": [1, 0], "further_charges_may_be_stable": true, "transition_levels": [{"charges": "+1/0", "above_valence_band_eV": null, "below_conduction_band_eV": null}]}}, "DD-RSH-CAM": {"method": {"name": "DD-RSH-CAM supercell at one k-point, with the atoms relaxed from where r²SCAN left them after a search in PBEsol, and corrected for its size, with r²SCAN's changes of energy in a larger supercell of 160 atoms", "program": "Our DFT code, after the semilocal runs in VASP 6.6.1, with our own scripts for the search, the relaxations and the size correction", "known_error": "As it's run here, 20 levels of single donors were 0.15 eV from measured ones on average, or 50% of their mean depth, and mostly too deep. The tests of the method as it's run here weren't blind: the calculation, and our rules for which values count, were refined after results on those cases had been seen, though nothing was fitted to them. With an earlier build of VASP, no larger supercell and the atoms held, a blind test missed our pass mark on 17 donors, whose depths were 0.19 eV from measured ones on average (79% of the mean depth)."}, "values": {"host_band_gap_eV": 8.53, "stable_charges": [1, -1], "transition_levels": [{"charges": "+1/-1", "above_valence_band_eV": 7.94, "below_conduction_band_eV": 0.59}]}}}, "agreement": "The functionals r²SCAN, HSE06 and DD-RSH-CAM agree that this defect can turn positive (a donor level), but not on whether it can also turn negative (an acceptor level): in r²SCAN and HSE06 it is stable at a charge of +1 and 0; in DD-RSH-CAM at +1 and −1. A level counts here however deep it is, and needn't dope the crystal. Further charges may be stable in r²SCAN and HSE06. No level has a value in two of them. Levels that aren't settled in r²SCAN and HSE06 are left out of this comparison, and may differ more. These results aren't independent: the hybrids start from r²SCAN's structures and spins, or from each other's, and try no other charge, and r²SCAN takes HSE06's band edges.", "formation_energy_from_the_elements_in_mid_gap": {"about": "The guest comes from its element at 0 K, and any atom that it replaces returns to its own, so no compound limits their chemical potentials. The Fermi level is in the middle of HSE06's gap, and each method has its own lowest charge there. The elements have r²SCAN's structures and magnetic orders in each method, but for weak moments and moves worth under 0.05 eV, and any change that r²SCAN found in a larger supercell is added in each. Unless it's noted otherwise, the r²SCAN and rev-vdW-DF2 values are VASP's, shifted by our DFT code's difference from it on single points in r²SCAN. The HSE06 value comes from the same code and supercells as its levels, with no dispersion forces. The rev-vdW-DF2 value comes from single points in VASP on r²SCAN's structures and spins, at each charge within 0.5 eV of the lowest in r²SCAN. HSE06's and rev-vdW-DF2's formation energies haven't been checked against measurements.", "r²SCAN": {"program": "VASP, shifted towards our DFT code", "charge": 1, "energy_eV": 5.03}, "HSE06": {"program": "our DFT code", "charge": 1, "energy_eV": 4.82, "by_charge_with_fermi_level_at_valence_band_top_eV": {"+1": 1.55}}, "rev-vdW-DF2": {"program": "VASP, shifted towards our DFT code", "charge": 1, "energy_eV": 4.96}, "agreement": {"on_the_sign": "they agree", "spread_eV": 0.21, "spread_as_percent_of_the_mean_size": 4}}, "explaining_quantities": {"about": "These are for the first supercell, and the charges that came out stable, except those whose energy is only an estimate. Each functional relaxes from the last one's structure, and stops once it's predicted to gain under 8 meV more (16 in r²SCAN, after its first step), so distances may be a few hundredths of an Å off its own minimum, or still the last one's. One k-point can split bonds that should be equal, by as much as 6% for a soft centre in a narrow gap, and so a splitting of that size doesn't show a real distortion. A guest's move off its site may be false too. Orbitals are Kohn–Sham ones at the supercell's one k-point, which misses the band edges, and count from that functional's own valence-band top with no correction for the cell's charge, so they aren't transition levels. The nearest atoms needn't all be bonded.", "host_band_edges_on_r²SCAN's_structure_with_the_mean_potentials_aligned": {"r²SCAN": {"valence_band_top_eV": 0.0, "conduction_band_bottom_eV": 5.66}, "HSE06": {"valence_band_top_eV": -0.84, "conduction_band_bottom_eV": 5.7}}, "host_static_permittivity_in_r²SCAN_principal_values": [9.8, 9.8, 9.8], "r²SCAN": {"moments_and_shares": "within VASP's atomic spheres", "nearest_atoms_of_the_replaced_atom_Å": {"Mg": [2.1, 2.1, 2.1, 2.1, 2.1, 2.1]}, "by_charge": {"+1": {"no_atom_moved_in_this_functional": true, "nearest_atoms_Å": {"Mg": [2.19, 2.2, 2.2, 2.2, 2.2, 2.2]}, "guest_off_its_site_Å": 0.0, "largest_move_of_a_host_atom_Å": 0.1, "the_cell's_moment_μB": 0, "highest_filled_orbital": {"eV": -0.19, "percent_on_the_guest": 0}, "lowest_empty_orbital": {"eV": 6.26, "percent_on_the_guest": 1}}}}, "HSE06": {"moments_and_shares": "Hirshfeld's and Voronoi's, in our DFT code", "nearest_atoms_of_the_replaced_atom_Å": {"Mg": [2.1, 2.1, 2.1, 2.1, 2.1, 2.1]}, "by_charge": {"+1": {"nearest_atoms_Å": {"Mg": [2.2, 2.2, 2.2, 2.21, 2.21, 2.21]}, "guest_off_its_site_Å": 0.0, "largest_move_of_a_host_atom_Å": 0.11, "the_cell's_moment_μB": 0, "highest_filled_orbital": {"eV": -0.2, "percent_on_the_guest": 0}, "lowest_empty_orbital": {"eV": 7.18, "percent_on_the_guest": 4}}}}, "DD-RSH-CAM": {"moments_and_shares": "Hirshfeld's and Voronoi's, in our DFT code", "nearest_atoms_of_the_replaced_atom_Å": {"Mg": [2.1, 2.1, 2.1, 2.1, 2.1, 2.1]}, "by_charge": {"+1": {"nearest_atoms_Å": {"Mg": [2.21, 2.21, 2.21, 2.21, 2.22, 2.22]}, "guest_off_its_site_Å": 0.0, "largest_move_of_a_host_atom_Å": 0.11, "the_cell's_moment_μB": 0, "highest_filled_orbital": {"eV": -0.21, "percent_on_the_guest": 0}, "lowest_empty_orbital": {"eV": 9.23, "percent_on_the_guest": 4}}, "-1": {"nearest_atoms_Å": {"Mg": [1.74, 1.75, 1.77, 2.06], "O": [2.15, 2.18]}, "guest_off_its_site_Å": 1.47, "largest_move_of_a_host_atom_Å": 0.21, "the_cell's_moment_μB": 0, "highest_filled_orbital": {"eV": 5.55, "percent_on_the_guest": 16}, "lowest_empty_orbital": {"eV": 9.51, "percent_on_the_guest": 2}}}}}, "structure": {"host": {"relaxed_in": "r²SCAN", "relaxed_by": "our DFT code", "cell": {"a": 4.204}, "sites": [["Mg", "4a", 0, 0, 0], ["O", "4b", 0.5, 0.5, 0.5]], "starting_structure": "a measured one from the Crystallography Open Database"}, "defect_in_r²SCAN": {"supercell_vectors_Å": [[-6.306, 4.204, 6.306], [-6.306, -6.306, 4.204], [6.306, 4.204, 6.306]], "the_16_nearest_atoms_from_the_guest_by_charge_Å": {"+1": [["Mg", 0.0, 0.0, 2.19], ["Mg", 0.0, 2.2, 0.0], ["Mg", -2.2, 0.0, 0.0], ["Mg", 0.0, -2.2, 0.0], ["Mg", 0.0, 0.0, -2.2], ["Mg", 2.2, 0.0, 0.0], ["O", 0.0, -2.08, 2.07], ["O", 0.0, 2.07, 2.08], ["O", -2.08, 0.0, 2.08], ["O", 0.0, 2.08, -2.08], ["O", 0.0, -2.08, -2.08], ["O", 2.08, 0.0, 2.08], ["O", -2.08, 2.08, 0.0], ["O", -2.08, -2.08, 0.0], ["O", 2.08, -2.08, 0.0], ["O", -2.08, 0.0, -2.08]]}}}, "notes": {"on all the methods": ["Charges from +1 to −1 were calculated, in a supercell of 78 atoms whose images lie 9.9 Å apart. There, at one mean-value k-point, away from Γ, VASP relaxed 28 defect structures with PBEsol, and then, with r²SCAN, the best at each charge that the defect held. A relaxation stops, often at its first step in the second functional, once it is predicted to gain under 4 meV more in the first or 8 meV in the second (16 after its first step), and that gain is counted. One that runs out of steps may have up to 50 meV left. The size correction (after Kumagai and Oba) uses a static permittivity of 9.8. Of the structures in PBEsol, 16 began from random distortions, at charges of +1 and −1, and four of these came to no usable end. Where PBEsol left other forms near the best there, the lowest few were relaxed in r²SCAN too. Last, one in PBEsol began from the best structure of a nearby charge. That stage found no clearly lower state that is counted.", "Only the nearest neighbours are listed, so longer bonds may be left out.", "Every value leaves out spin–orbit coupling, which in r²SCAN hardly changes the host's gap.", "The host was relaxed with its symmetry kept. On a coarser k-mesh that both codes took, VASP's gap with the supercell's PAW files differs from our DFT code's in HSE06 by −0.033 eV (−0.5%), and in DD-RSH-CAM by −0.105 eV (−1.2%). The conduction-band bottom is set by our DFT code's gap, so depths below it from VASP's cells would change by as much against VASP's own.", "DD-RSH-CAM's share of exact exchange comes from the electronic permittivity in r²SCAN, and wasn't made self-consistent. Fitted to the screening in the random-phase approximation on r²SCAN's bands, its inverse range is 1.47 Å⁻¹.", "The search can still miss a lower structure. In 91 settled defects of a random sample, twelve further random starting structures at each charge that they held lowered the least energy at some Fermi level by over 0.1 eV in 11, in r²SCAN's first supercell. The median of those falls was 0.4 eV (17% of the gap), and the largest 1.9 eV. Counting unstable charges too, 27 of 424 states fell by over 0.1 eV. This record's values include no such further random structures.", "To scale any error here, 0.1 eV is 1.5% of this crystal's gap in HSE06. The tests and other runs of ours that the methods' notes cite mostly used earlier builds of the programs."], "on r²SCAN": ["Aligned by the mean electrostatic potential, HSE06's valence-band top lies 0.84 eV below r²SCAN's, and its conduction-band bottom 0.04 eV above r²SCAN's, whose gap is 5.66 eV with the supercell's settings. Unless it is said below, a deep level stays put while those edges move, so its depth changes by that edge's shift.", "With r²SCAN, VASP also relaxed the states that are stable or nearly so in a larger supercell, of 160 atoms whose images lie 12.6 Å apart, and corrected them likewise. That changed their energies by +0.01 eV at +1 and +0.03 eV at −1. The results include those changes, while the structures are the first cell's. Any other charge takes the change of the nearest one that was repeated. Counting from the valence-band top, the first cell alone gave (+1/0) not settled.", "The level (+1/0) isn't settled: at a charge of 0, the search for a trapped electron found, as its lowest, one that has at most a quarter of its orbital on any one atom, and whose depth this method can't give. It isn't known whether the defect can turn negative.", "At a charge of +1, it has 6 Mg at 2.20 Å, where O had 6 Mg at 2.10 Å.", "At a charge of −1 it or the atoms near it can rearrange, but the best such structure that was found misses being stable by 0.27 eV where it comes nearest: it has 4 Mg at 1.72 to 2.07 Å, where O had 6 Mg at 2.10 Å (of which 3 Mg are now 3.19 Å away), and lies 1.5 Å off the site.", "These further numbers aren't settled. At a charge of 0 the search for a trapped electron found one that is bound by 0.64 eV, but only 12% of it lies on its leading atom. The distortion that traps the electron costs 1.98 eV, so that its light would peak at 3.92 eV.", "These numbers aren't settled, and are only for information. With the Fermi level at the valence-band top, the formation energy came out at 3.01 eV or less at a charge of 0. A bound isn't a run's energy, but that of the next charge with a weakly bound carrier added.", "H₂ and O₂ are taken as no richer than at 1000 K and 1 bar, and all else is at 0 K. With the Fermi level less than 3.48 eV above the valence-band top its energy is below zero, so it would form until it had pushed the Fermi level back.", "HSE06 often makes so wide a gap too narrow, by a few tenths of an eV or, in the widest, by over 2 eV, so levels may lie further from one edge or both than is given, and one just inside the true gap may be missed. The edges' error also passes into the formation energies of charged states, and of those with a shallow or localised carrier.", "The chemical potentials rest on energies at 0 K in r²SCAN, by our DFT code, of the elements, the host and any competing phases, each relaxed within its symmetry and searched for lower magnetic states in small cells. Those phases were picked from lists of known and predicted crystals by earlier calculations and learned potentials' estimates, so one may have been missed. Unmeasured cells that seem to be only the host with a little of the guest weren't counted."], "on HSE06": ["Our DFT code then relaxed the perfect cell and three of the defect's structures in HSE06, on the same lattice. The perfect cell's atoms hardly moved. The valence-band top is the perfect cell's highest level, moved by HSE06's step from its k-point to the true top, and the gap of 6.5 eV is HSE06's by our DFT code.", "At each structure's end our DFT code searched for a lower electronic state, with the net spin free. The atoms were held in that search, so it can miss a state that is lower only once they have moved. For the states that count it found none more than 0.03 eV lower.", "With r²SCAN, VASP also relaxed the states that are stable or nearly so in a larger supercell, of 160 atoms whose images lie 12.6 Å apart, and corrected them likewise. That changed their energies by +0.01 eV at +1 and +0.03 eV at −1. HSE06 wasn't run in that cell, and its energies at those charges are given the same changes. Any other charge takes the change of the nearest one that was repeated.", "As the Fermi level rises through the gap, the defect's charge goes from +1 to 0. (+1/0) isn't settled: at a charge of 0, the search for a trapped electron found, as its lowest, one that has at most a quarter of its orbital on any one atom, and whose depth this method can't give. Whatever that state's energy, the charges +1 and −1 cross 6.53 eV above the valence-band top and 0.01 eV below the conduction-band bottom, so the donor level is at least that deep. It isn't known whether the defect can turn negative.", "Counting from the valence-band top, the study from r²SCAN's energies, in the same gap, has (+1/0) not settled.", "At a charge of +1, it has 6 Mg at 2.21 Å, where O had 6 Mg at 2.10 Å.", "At a charge of −1 it can rearrange, but the best such structure that was found misses being stable by 0.04 eV where it comes nearest: it has 4 Mg at 1.73 to 2.08 Å, where O had 6 Mg at 2.10 Å (of which 3 Mg are now 3.18 Å away), and lies 1.4 Å off the site.", "The defect's own relaxation in HSE06 gained 0.00 eV at +1, 0.00 eV at 0 and 0.01 eV at −1.", "These further numbers aren't settled. By HSE06's own states, at +1, 0 and −1, (+1/0) lies 0.30 eV inside the conduction band. The energy of an electron in a wide orbital depends on the cell. At its one k-point, the perfect crystal's lowest empty level lies 0.71 eV above the conduction-band bottom, and the electron gains up to 0.18 eV by exchange with itself.", "HSE06 often makes so wide a gap too narrow, by a few tenths of an eV or, in the widest, by over 2 eV, so levels may lie further from one edge or both than is given, and one just inside the true gap may be missed."], "on DD-RSH-CAM": ["Our DFT code then relaxed the perfect cell and three of the defect's structures in DD-RSH-CAM, on the same lattice. The perfect cell's atoms hardly moved. The valence-band top is the perfect cell's highest level, moved by DD-RSH-CAM's step from its k-point to the true top, and the gap of 8.5 eV is DD-RSH-CAM's by our DFT code. DD-RSH-CAM's share of exact exchange falls from 100% at short range to 33% at long range, which is the inverse of the crystal's electronic permittivity, and is half way between at 0.3 Å.", "At each structure's end our DFT code searched for a lower electronic state, with the net spin free. The atoms were held in that search, so it can miss a state that is lower only once they have moved. For the states that count it found none more than 0.03 eV lower.", "With r²SCAN, VASP also relaxed the states that are stable or nearly so in a larger supercell, of 160 atoms whose images lie 12.6 Å apart, and corrected them likewise. That changed their energies by +0.01 eV at +1 and +0.03 eV at −1. DD-RSH-CAM wasn't run in that cell, and its energies at those charges are given the same changes. Any other charge takes the change of the nearest one that was repeated.", "As the Fermi level rises through the gap, the defect's charge goes from +1 to −1. (+1/−1) lies 7.94 eV above the valence-band top and 0.59 eV below the conduction-band bottom. It takes more than one electron at once (negative U), and there the charge 0 lies 0.46 eV higher.", "Counting from the valence-band top, the study from r²SCAN's energies, in HSE06's gap of 6.5 eV, has (+1/0) not settled.", "At a charge of +1, it has 6 Mg at 2.21 Å, where O had 6 Mg at 2.10 Å. At a charge of −1, it has 4 Mg at 1.74 to 2.06 Å, where O had 6 Mg at 2.10 Å (of which 3 Mg are now 3.21 Å away), and lies 1.5 Å off the site.", "The defect's own relaxation in DD-RSH-CAM gained 0.02 eV at +1, 0.01 eV at 0 and 0.02 eV at −1.", "The following capture's numbers are only for information, and aren't settled, since one of its two states isn't counted as stable. At a charge of −1 the defect can capture a hole from the valence-band top, which frees 7.49 eV. Its luminescence isn't settled, since a carrier has a wide orbital, which in so small a cell gains too much by exchange with itself, so these numbers are only for information. The atoms then move, by 2.8 amu^½ Å in mass-weighted distance, and give 1.50 eV to phonons, so the emission peaks at 5.99 eV. Of that relaxation, 0.50 eV is the correction for the cell's size, mostly for the ions' polarisation beyond it. The motion and its forces are only those within the cell. Any error in DD-RSH-CAM's gap passes into these energies. So this capture's relaxation may include a step from one well to another, which one pair of parabolas doesn't describe, and no phonon energy, Huang–Rhys factor, barrier or width is given. This capture is at the level (0/−1), 7.49 eV above the valence-band top and 1.04 eV below the conduction-band bottom. That isn't among the levels above, since the state at a charge of 0 misses being stable by 0.46 eV where it comes nearest. In that state, with one unpaired electron, it has 6 Mg at 2.21 Å, where O had 6 Mg at 2.10 Å.", "In our tests on oxides of Zn, Cd or main-group metals, DD-RSH-CAM's gap was usually wider than the measured one, in nine of them by 0.7 eV on average. So this gap may be too wide, and levels may lie nearer one edge or both than is given."]}, "run_times": ["HSE06 single point, with a search for lower states, in our DFT code (78 atoms): 170 s on 8 vCPUs (AMD EPYC).", "HSE06 relaxation, with a search for lower states, in our DFT code (78 atoms): 84 s on 8 vCPUs (AMD EPYC).", "HSE06 band edges of the host in our DFT code (2 atoms): 5 s on 16 vCPUs (AMD EPYC).", "HSE06 relaxation, with a search for lower states, in our DFT code, 3 runs (78 atoms): 13 to 16 s each on one H200.", "DD-RSH-CAM single point, with a search for lower states, in our DFT code (78 atoms): 275 s on 8 vCPUs (AMD EPYC).", "DD-RSH-CAM relaxation, with a search for lower states, in our DFT code (78 atoms): 141 s on 8 vCPUs (AMD EPYC).", "DD-RSH-CAM band edges of the host in our DFT code (2 atoms): 6 s on 16 vCPUs (AMD EPYC).", "DD-RSH-CAM relaxation, with a search for lower states, in our DFT code, 3 runs (78 atoms): 20 to 24 s each on one H200.", "DD-RSH-CAM single point, with a search for lower states, in our DFT code (78 atoms): 16 s on one H200.", "HSE06 single point of a reference in our DFT code, 2 runs (2 atoms): 5 to 10 s each on 8 vCPUs (AMD EPYC).", "r²SCAN single point, with a search for lower states, in our DFT code, 2 runs (78 atoms): 34 to 38 s each on 8 vCPUs (AMD EPYC).", "r²SCAN single point of a reference in our DFT code, 2 runs (2 atoms): 4 to 9 s each on 8 vCPUs (AMD EPYC)."]}